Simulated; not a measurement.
{"formula": "YRhO3", "space_group": "C2/c", "property": "orbital make-up of the electronic states", "method": {"name": "r²SCAN, with Löwdin's projections of the states", "program": "our DFT code", "known_error": "In our tests on 61 crystals, our DFT code and VASP agreed within 0.05 eV on a centre and 1 point on a share nine times in ten, but another choice of orbitals often changes a share by 10 to 60% of itself, and typically moves a centre by 0.1 eV, or by 0.3 for an early metal's d and 0.7 for a metal's p."}, "notes": ["Our DFT code projects the states on free atoms' orbitals, made orthogonal by Löwdin's method, and our own script averages over energy, so counts and shares are approximate.", "A shell's centre is the mean energy of the middle 80% of its filled states, over all its element's atoms, and its marks are the means around their 10% and 90% points. Its count includes its share of the bonds, so a formally empty shell has one too.", "What a shell has below the lowest energy that is counted, as in the 2s bands of N, O and F, is left out, so its count can be short.", "Energies are from the valence-band top, and states are counted down to −12 eV. A shell may have gaps between its marks, so its centre is a mean and needn't be a level. Weight in a distant band can pull a mark far out, and the centre too.", "The shares of the highest filled and the lowest empty state are means over any states that are degenerate with them. Those within 0.3 eV can differ, since a flatter band nearby can outweigh that state.", "The rest of the states lies in shells that aren't named, such as most elements' outer s, or in no orbital, as between the atoms. Most metals' empty p shells aren't projected on, so their neighbours' counts and shares take in part of that weight.", "The d shell of Y is wide enough to take in part of the neighbours' states, so its weight in the filled states can be too high.", "The remaining notes are on the crystal's structure and ground state.", "In our tests on compounds of Rh, Ir, Pd, Pt or Au with oxygen or a halogen, the gap in r²SCAN was typically 30 to 50% narrower than HSE06's, which may itself be too wide."], "caution": "The crystal's structure or ground state is in some doubt; see the notes after the results.", "structure": {"cell": {"a": 9.795, "b": 5.483, "c": 9.269, "beta": 110.15}, "sites": [["Y", "8f", 0.1426, 0.186, 0.6345], ["Rh", "4c", 0.25, 0.25, 0], ["Rh", "4e", 0, 0.272, 0.25], ["O", "8f", 0.0662, 0.2282, 0.0613], ["O", "8f", 0.1489, 0.4622, 0.8179], ["O", "8f", 0.176, 0.0478, 0.3625]], "relaxed_in": "r²SCAN", "starting_structure": "a calculated one from the Alexandria database"}, "values": {"filled_shells": {"Y 4d": {"electrons_per_atom": 1.2, "centre_eV": -4.47, "lower_mark_eV": -6.4, "upper_mark_eV": -1.5}, "Rh 4d": {"electrons_per_atom": 7.3, "centre_eV": -2.63, "lower_mark_eV": -6.3, "upper_mark_eV": -0.3}, "O 2p": {"electrons_per_atom": 4.9, "centre_eV": -4.14, "lower_mark_eV": -6.3, "upper_mark_eV": -1.5}}, "shares_within_0.3_eV_of_the_valence_band_top_percent": {"Rh 4d": 63, "O 2p": 32, "Y 4d": 3, "the rest": 2}, "shares_within_0.3_eV_of_the_conduction_band_bottom_percent": {"Rh 4d": 66, "O 2p": 21, "Y 4d": 4, "the rest": 9}, "shares_of_the_highest_filled_state_percent": {"Rh 4d": 66, "O 2p": 29, "Y 4d": 3, "the rest": 3}, "shares_of_the_lowest_empty_state_percent": {"Rh 4d": 68, "O 2p": 19, "Y 4d": 4, "the rest": 9}}, "ground_state": {"method": "r²SCAN", "program": "our DFT code", "energy_above_hull_meV_per_atom": 86, "magnetic_order": "none"}, "notes_on_the_results": {"notes": ["The remaining notes are on the crystal's structure and ground state.", "The crystal lies 86 meV per atom above another structure of this formula, one from the Materials Project in space group Pnma."]}, "run_times": {"this_property": ["Our DFT code, r²SCAN single point with density of states (20 atoms, 108 k-points, 1,008-point k-mesh for the density of states): 52 s on 16 vCPUs (Intel Xeon)."]}}